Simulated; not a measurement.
{"formula": "Cs3Mn2SnBr9", "space_group": "P-3m1", "property": "magnetic ordering temperature, exchange couplings and magnons", "method": {"name": "r²SCAN+U+rVV10 (U = 1.7 eV on Mn) fit to collinear orders' energies, with a classical Monte Carlo", "program": "The DFT code and UppASD 6.0.2", "known_error": "On oxides and fluorides with a U it was mostly too low, and came within a quarter of the measured ordering temperature for 7 of 9 in our first test but only 1 of 11 in a second, where it gave 0.1 to 2 times the measured one, and it was far too high for a ferromagnetic iodide."}, "notes": ["The couplings are from the energies of collinear orders, with the relaxed crystal held. 10 runs were made, in cells of up to 30 atoms. The k-meshes have 9 to 18 points.", "The Curie–Weiss temperature is much rougher than an ordering temperature, and can have the wrong sign where couplings compete.", "With the same couplings, quantum spins S would have mean-field and Curie–Weiss temperatures (S + 1)/S times as large as these classical ones.", "With a U the couplings and magnons may still be too strong. Classical spins order too low, which can hide that in the temperature.", "The values leave out spin–orbit coupling.", "The remaining notes are on the crystal's structure and ground state.", "In our tests on five chlorides and bromides, the gap in r²SCAN with a U was up to 1.5 eV too narrow.", "r²SCAN+U+rVV10 can choose the wrong magnetic order, or give one to a crystal that really has none."], "caution": "Some of these results are doubtful; see the notes after them.", "values": {"neel_temperature_K": null}, "structure": {"cell": {"a": 7.775, "c": 9.558}, "sites": [["Cs", "1a", 0, 0, 0], ["Cs", "2d", "1/3", "2/3", 0.3321], ["Mn", "2d", "1/3", "2/3", 0.8442], ["Sn", "1b", 0, 0, 0.5], ["Br", "3e", 0.5, 0, 0], ["Br", "6i", 0.1738, 0.8262, 0.6783]], "relaxed_in": "r²SCAN+U+rVV10 (U = 1.7 eV on Mn)", "starting_structure": "a calculated one from the Alexandria database"}, "ground_state": {"method": "r²SCAN+U+rVV10", "program": "dft", "energy_above_hull_meV_per_atom": 20, "magnetic_order": "antiferromagnetic"}, "notes_on_the_results": {"notes": ["The fit is too poor for any of the figures below to be given as a value. Such a misfit comes from couplings of more than two spins, from orbitals that are filled differently in different orders, or from longer couplings than could be fitted.", "They are fitted to E = −Σ J e·e over pairs of unit vectors, so a positive J favours parallel spins. There are 3 couplings, out to 8.0 Å, which take in those of longer bonds. Of the couplings, 1 is too small to tell from none, and taken as none. The fit misses the energies by 1.2 meV per spin, where those energies span 12 meV per spin. The spins are Mn 5.0 μB, by the orders' net moments.", "The chief couplings in meV, each with the first atom's number of such neighbours and how their spins lie: Mn–Mn −3.21 (3 at 5.39 Å, opposed), −0.68 (3 at 7.96 Å, opposed).", "All of one atom's couplings add up to: Mn +11.7 meV. In such a sum each counts as positive where it favours this order. In the model, parallel spins lie 12 meV per spin above this order, with the structure held.", "In the model this order is stable against every small turn, so no spiral, canting or other order lies lower.", "In a classical Monte Carlo (UppASD) it orders at 29 K, against 45 K in mean field. The Curie–Weiss temperature is −45 K for these classical spins.", "Magnons, by UppASD's linear spin-wave theory without anisotropy: their band is 4.7 meV wide, and long waves travel at 2.6 km/s.", "The remaining notes are on the crystal's structure and ground state.", "In rougher runs, whose k-points may differ, another magnetic order lies only 1.5 meV per Mn above the one that is given, and has a gap in r²SCAN+U+rVV10 that is about 0.4 eV narrower."]}, "run_times": {"this_property": ["r²SCAN+U+rVV10 single point, 2 runs (15 atoms, 18 k-points, spin-polarised): 31 to 42 s each on 4 vCPUs (Intel Xeon).", "r²SCAN+U+rVV10 single point, 8 runs (30 atoms, spin-polarised): from 5 s (9 k-points) to 31 s (12 k-points) on 16 vCPUs, summing to 2.5 min.", "UppASD, classical Heisenberg Monte Carlo temperature scan with the model's ground state and spin waves (2 spins and 6 couplings per cell, supercells of some thousands of spins): 18 s on 16 vCPUs (AMD EPYC).", "Together these used 49 vCPU-minutes."]}}